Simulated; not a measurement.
{"formula": "Mg4Pt2InGe", "space_group": "P-6m2", "property": "plasma frequency and Fermi velocity", "method": {"name": "r²SCAN", "program": "The DFT code and BoltzTraP2 26.3.1", "known_error": "In our tests on 28 metals, its plasma frequencies missed the measured ones by 13% in the median and were mostly too high, most of all in the magnets Fe and FeSn, at 1.7 and 2.6 times the measured."}, "notes": ["BoltzTraP2 interpolated the bands from 264 irreducible k-points. The sums over the Fermi surface are at 300 K, without spin–orbit coupling. The plasma frequency is Drude's, unscreened. All electrons are taken to have one mean free path λ, which isn't calculated. Correlations that make electrons heavier are left out."], "structure": {"cell": {"a": 4.503, "c": 8.505}, "sites": [["Mg", "2g", 0, 0, 0.3298], ["Mg", "2h", "1/3", "2/3", 0.1697], ["Pt", "1a", 0, 0, 0], ["Pt", "1d", "1/3", "2/3", 0.5], ["In", "1e", "2/3", "1/3", 0], ["Ge", "1f", "2/3", "1/3", 0.5]], "relaxed_in": "r²SCAN", "starting_structure": "a calculated one from the Open Quantum Materials Database"}, "values": {"plasma_frequency_eV": 4.59, "rms_fermi_velocity_1e5_m_per_s": 9.74, "resistivity_times_mean_free_path_1e-16_ohm_m2": 23.7, "lowest_plasma_frequency_eV": 1.28, "highest_plasma_frequency_eV": 5.55, "resistivity_times_mean_free_path_along_best_axis_1e-16_ohm_m2": 16.3, "resistivity_times_mean_free_path_along_worst_axis_1e-16_ohm_m2": 229}, "ground_state": {"method": "r²SCAN", "program": "dft", "energy_above_hull_meV_per_atom": 31, "magnetic_order": "none"}, "notes_on_the_results": {"notes": ["The plasma frequency is 5.55 eV in the ab plane and 1.28 along c, with a root mean square of 4.59. On their own k-mesh, these sums have 0.16 states per eV and atom at the Fermi level.", "The resistivity times λ is 16.3 × 10⁻¹⁶ Ω m² in the ab plane and 229 along c, with a harmonic mean of 23.7."]}, "run_times": {"this_property": ["r²SCAN single point with band energies, 2 runs (8 atoms, 405 k-points): 18 s (bands at 56 k-points) and 31 s (bands at 135 k-points) on 4 vCPUs (AMD EPYC).", "r²SCAN single point with band energies, 3 runs (8 atoms, 405 k-points): from 14 s (bands at 264 k-points) to 21 s (bands at 320 k-points) on 16 vCPUs (AMD EPYC), summing to 52 s.", "BoltzTraP2, band interpolation and Boltzmann transport, 3 runs (8 atoms, 5 bands): from 6 s (56 irreducible k-points) to 8 s (264 irreducible k-points) on 4 vCPUs (AMD EPYC), summing to 20 s.", "Together these used 18 vCPU-minutes."]}}